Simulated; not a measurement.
{"formula": "Fr2KNbTe4", "space_group": "I-42m", "property": "spin–orbit splittings at the band edges", "method": {"name": "r²SCAN with spin–orbit coupling", "program": "dft", "known_error": "In our tests on 11 semiconductors with no atom heavier than tellurium, r²SCAN's split-off energies were typically 5% under the measured ones (in Carrier and Wei, arXiv:cond-mat/0403409), while its gaps are usually too narrow, and its spin splittings have had only one test against measurement (Sakano et al., arXiv:1205.3005)."}, "notes": ["The bands, and so the gap, were made self-consistent with spin–orbit coupling, with no atom moved.", "Coordinates of k are in the reciprocal axes of the conventional cell.", "The remaining notes are on the crystal's structure and ground state.", "Nearly all the compounds of Fr from which the hull is built are copies of like elements' compounds, so a missing competing phase is likelier than usual.", "The gap in r²SCAN+rVV10 is typically 20 to 30% too narrow, by our tests.", "With spin–orbit coupling a gap in r²SCAN+rVV10 is usually too narrow, so it needn't be nearer the real one than the gap without."], "structure": {"cell": {"a": 9.275, "c": 8.414}, "sites": [["Fr", "4c", 0, 0.5, 0], ["K", "2a", 0, 0, 0], ["Nb", "2b", 0, 0, 0.5], ["Te", "8i", 0.1631, 0.1631, 0.3181]], "relaxed_in": "r²SCAN+rVV10", "starting_structure": "a guess, made by putting other elements into another crystal's structure, with its cell estimated from like compounds, by learned potentials and a fit to DFT's volumes"}, "values": {"r²SCAN_gap_without_the_coupling_eV": 1.44, "r²SCAN_gap_with_the_coupling_eV": 1.3, "valence_top_at": "near k = (0.99, 0, 0)", "conduction_bottom_at": "near k = (0.99, 0, 0)", "valence_split_off_energy_eV": 0.39, "valence_spin_splitting_meV": 1, "valence_spin_splitting_coefficient_α_eV_Å": 0.06, "conduction_spin_splitting_meV": 1, "conduction_spin_splitting_coefficient_α_eV_Å": 0.05}, "ground_state": {"method": "r²SCAN+rVV10", "program": "dft", "energy_above_hull_meV_per_atom": 5, "magnetic_order": "none"}, "notes_on_the_results": {"notes": ["Without the coupling, the valence edge at the zone-boundary point k = (1, 0, 0) has three levels within 135 meV. With it, the second pair of levels there lies 67 meV lower than the first, and the third 439 meV lower. That fits one threefold level which the crystal field has split, with a split-off energy of 388 meV, though the levels' orbitals weren't examined.", "Without the coupling, the conduction edge isn't a threefold level that lies clear of the other bands, so it gets no split-off energy.", "Spins at the valence edge: the band's two branches lie within 1 meV of each other. Near the zone-boundary point k = (1, 0, 0) they part by 2αk, with a linear coefficient α of 0.06 eV Å across [0 0 1] and next to nothing along it. The two branches carry next to no spin. What they have is about 2% of a full spin, and its share on one axis, 50%, doesn't count.", "Spins at the conduction edge: the band's two branches lie within 1 meV of each other. Near the zone-boundary point k = (1, 0, 0) they part by 2αk, with a linear coefficient α of 0.05 eV Å across [0 0 1] and next to nothing along it. The spins turn the opposite way to k as k goes round the point, in Dresselhaus's pattern. Their component along any one axis makes up at most 50% of their squared length, with each direction of k weighted by its splitting squared. Rashba's pattern makes up 0% of the spins' squared length, with the same weights."]}, "run_times": {"this_property": ["r²SCAN single point, 2 runs (8 atoms): 15 s (3×3×3 k-mesh) and 39 s (5×5×5 k-mesh) on 4 vCPUs (Intel Xeon).", "r²SCAN single point with band energies, 2 runs (8 atoms, 3×3×3 k-mesh): 11 s (bands at 3 k-points) and 43 s (bands at 38 k-points) on 4 vCPUs (Intel Xeon).", "r²SCAN+SOC single point with band energies (8 atoms, 3×3×3 k-mesh, with a search for the band edges over many further k-points): 2.2 min on 16 vCPUs (Intel Xeon).", "Together these used 43 vCPU-minutes."]}}